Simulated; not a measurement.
{"formula": "TiIrPtZn", "space_group": "I-4m2", "property": "electron–phonon coupling and superconductivity", "method": {"name": "Harmonic phonons and their coupling to the electrons by linear response in r²SCAN, without spin–orbit coupling, and then the isotropic Eliashberg equations, with an assumed μ* of 0.13, the conventional value (arXiv:cond-mat/9604124), which we take at the phonons' root mean square energy", "program": "dft", "known_error": "In our tests on 39 superconductors it gave 0.3 to 5.5 times the measured transition temperature, and typically 1.3 times, on 20 its λ was typically 1.5 times the value inferred from experiment, and a few metals that hardly superconduct, or don't, got transitions of up to 12 K."}, "notes": ["The mesh of phonons stands for a supercell 12 Å wide. The electrons' smearing of 0.4 eV, with which the phonons were calculated, can hide a weak charge-density wave. For the sums over the Fermi surface, the phonons and their coupling were interpolated onto a much denser mesh.", "Spin–orbit coupling is left out, which may matter with Ir and Pt.", "A transition temperature of zero means that none was found down to 0.1 K."], "caution": "Some of these results are doubtful; see the notes after them.", "structure": {"cell": {"a": 4.038, "c": 7.059}, "sites": [["Ti", "2a", 0, 0, 0], ["Ir", "2c", 0, 0.5, 0.25], ["Pt", "2d", 0, 0.5, 0.75], ["Zn", "2b", 0, 0, 0.5]], "relaxed_in": "r²SCAN", "starting_structure": "a calculated one from the Alexandria database"}, "values": {"electron_phonon_coupling_lambda": 0.24, "lambda_by_the_element_that_moves": {"Ti": 0.06, "Ir": 0.07, "Pt": 0.07, "Zn": 0.04}, "three_lowest_branches_share_of_lambda_percent": 39, "most_strongly_coupled_share_of_the_zone_that_gives_half_of_lambda_percent": 34, "superconducting_temperature_K": 0.0, "superconducting_temperature_at_other_mu_star_K": {"0.10": 0, "0.16": 0}, "superconducting_temperature_anisotropic_K": 0.0, "sommerfeld_coefficient_with_phonon_enhancement_mJ_per_K2_per_mol_of_formula_units": 3.8, "states_of_both_spins_at_fermi_level_per_eV_per_atom": 0.32, "plasma_energy_eV": 5.3, "root_mean_square_fermi_speed_1e6_m_per_s": 0.69, "coupling_weighted_logarithmic_mean_phonon_energy_meV": 16, "coupling_weighted_root_mean_square_phonon_energy_meV": 21, "lambda_times_mean_square_phonon_energy_meV2": 100, "phonon_energy_below_which_half_of_lambda_lies_meV": 16, "highest_phonon_energy_meV": 39}, "ground_state": {"method": "r²SCAN", "program": "dft", "energy_above_hull_meV_per_atom": 4, "magnetic_order": "none"}, "notes_on_the_results": {"notes": ["With an eighth of the points on the mesh for the Fermi surface, λ comes out within 1%. The full mesh's density of states is within 3% of the converged one. The phonons' own mesh wasn't refined. The phonons were calculated directly at none of the wavevectors that would double the primitive cell, so an instability there could be missed."]}, "run_times": {"this_property": ["r²SCAN single point (4 atoms, 144 k-points): 5 s on 4 vCPUs (Intel Xeon).", "r²SCAN relaxation (4 atoms, 9×9×9 k-mesh, 4 steps): 14 s on 4 vCPUs (Intel Xeon).", "r²SCAN relaxation (4 atoms, 3,888 k-points, 4 steps): 16 s on 16 vCPUs (Intel Xeon).", "r²SCAN DFPT electron–phonon coupling with its ground state, Boltzmann resistivity and Eliashberg equations (4 atoms, 9×9×9 k-mesh, 3×3×3 q-mesh, 20×20×20 fine k- and q-mesh): 41 min on 16 vCPUs (Intel Xeon).", "Together these used 11 vCPU-hours."]}}